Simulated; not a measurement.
{"formula": "Ta5Nb2Fe", "space_group": "Pbam", "property": "magnetic ground state among collinear orders", "method": {"name": "r²SCAN", "program": "dft", "known_error": "On metals of V to Ni other than oxides and halides in our tests, it told rightly whether a magnet has a net moment or is an antiferromagnet in 82 of 96, made strong magnets' net moments 14% too large on average, and gave moments to 13 of 22 that have no magnetic order. Its competing phases and elements may have used any of our builds. Put on one zero, their energies agreed within 0.13 meV per atom in nine of ten, but about one magnetic run in fifty ended in another state."}, "notes": ["The moments are spins alone, and a site's is that within a sphere whose radius is about 0.4 of its atom's shortest bond.", "A label such as Ta1 counts that element's sites, in the structure's order.", "The values with spin–orbit coupling rest on a further run, with no atom moved and the spins started along c. All the others leave it out.", "Moments that are too large can reverse the polarisation's sign, as they do in iron.", "r²SCAN puts the magnetic metals Cr, Fe and Co too low in energy beside many of their compounds, so one that has been made can seem unstable, most of all where that element is among its competing phases.", "In our tests r²SCAN made most magnetic metals' net moments too large, a few by over half. A weak moment can be several times too large, and even a large one may not be real."], "caution": "Some of these results are doubtful; see the notes after them.", "values": {"magnetic_order": "ferrimagnetic", "kind_of_order_is_decided_in_this_method": false, "net_moment_μB_per_formula_unit": 0.24, "magnetisation_T": 0.02, "site_moments_μB": {"Ta1": -0.05, "Ta2": -0.07, "Ta3": -0.17, "Nb": -0.2, "Fe": 1.85}, "spin_polarisation_at_fermi_level_percent": -3, "with_spin_orbit": {"sizes_of_spin_moments_μB": {"Ta": {"from": 0.05, "to": 0.17}, "Nb": 0.19, "Fe": 1.85}, "net_spin_moment_μB_per_formula_unit": 0.24}, "without_it_on_the_same_k_points": {"sizes_of_spin_moments_μB": {"Ta": {"from": 0.05, "to": 0.18}, "Nb": 0.2, "Fe": 1.84}, "net_spin_moment_μB_per_formula_unit": 0.21}, "list_of_orders": [{"order": "parallel spins on Fe", "energy_meV_per_magnetic_atom": 0}, {"order": "spins opposed in none of the Fe–Fe pairs at 3.25 Å, none at 6.48 Å and half at 7.28 Å", "energy_meV_per_magnetic_atom": 3.2}, {"order": "spins opposed in none of the Fe–Fe pairs at 3.25 Å, none at 6.48 Å and all at 7.28 Å", "energy_meV_per_magnetic_atom": 3.6}, {"order": "spins opposed in none of the Fe–Fe pairs at 3.25 Å, all at 6.48 Å and half at 7.28 Å", "energy_meV_per_magnetic_atom": 16.2}, {"order": "spins opposed in all of the Fe–Fe pairs at 3.25 Å, none at 6.48 Å and half at 7.28 Å", "energy_meV_per_magnetic_atom": 84}]}, "structure": {"cell": {"a": 6.482, "b": 13.039, "c": 3.255}, "sites": [["Ta", "2a", 0, 0, 0], ["Ta", "4g", 0.0106, 0.2478, 0], ["Ta", "4h", 0.233, 0.6194, 0.5], ["Nb", "4h", 0.2501, 0.3777, 0.5], ["Fe", "2c", 0, 0.5, 0]], "relaxed_in": "r²SCAN", "starting_structure": "a calculated one from the Alexandria database"}, "ground_state": {"method": "r²SCAN", "program": "dft", "energy_above_hull_meV_per_atom": 57}, "notes_on_the_results": {"notes": ["Another order lies about as low in the rougher runs, and the net moment is small, so the kind of order isn't decided.", "By their coarse meshes of k-points, the list's energies can be several meV off.", "The polarisation is averaged over about 0.1 eV, and is negative since it favours the minority spin.", "The sites' moments are largely cancelled by an opposed spin that is spread over the other atoms and between them.", "This is the lowest state found from 16 collinear starts. The list's distances and energies, per Fe, are from rougher runs with fewer k-points, on the structure relaxed from parallel spins. With the two compared states relaxed and with the full k-points, the best other state of short period whose large spins aren't parallel (spins opposed in none of the pairs at 3.25 Å, none at 6.48 Å and all at 7.28 Å) lies 5.2 meV per Fe higher. An order that turns over less often, as with two layers up and two down, or unevenly, as with one spin in four, lies closer to parallel spins, at +4.1 meV per Fe with the full k-points, but isn't counted as the best other state. The list leaves out further states, from +72 up."]}}